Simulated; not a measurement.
{"material": "amorphous Sb₃₂S₆₈", "nominal_atomic_percent": {"S": 68.0, "Sb": 32.0}, "how_its_cells_were_made": "A learned potential (a NEP) cooled 6 melts of about 100 atoms (starting temperature 1200 K) at 0.7 K/ps, under 0.3 GPa, and another, PET-MAD, annealed them. VASP, in r²SCAN+rVV10 without spin, then relaxed each glass's atoms and volume at 0 K. The melts were cooled under a load, which was chosen to bring six trial glasses near their measured densities. So fast a quench leaves more disorder than a real glass has, and the composition may really crystallise or unmix.", "cell": "Number 5 of 6. One cell's values scatter about the glass's.", "atoms_in_the_cell": {"S": 68, "Sb": 32}, "structure": {"method": "A learned potential's quench, last relaxed in r²SCAN+rVV10 by our DFT code.", "cubic_cell_side_angstrom": 13.843, "positions_angstrom": {"S": [[13.82, 8.95, 3.3], [5.63, 2.62, 10.94], [9.6, 7.55, 12.32], [0.28, 2.5, 6.46], [2.62, 9.48, 6.19], [5.83, 11.25, 8.26], [11.38, 11.0, 1.18], [11.43, 10.78, 4.84], [4.83, 5.34, 13.05], [7.02, 1.82, 4.98], [6.31, 11.27, 4.89], [9.99, 4.25, 9.76], [3.78, 0.38, 1.03], [5.43, 8.51, 12.21], [10.83, 7.37, 1.43], [9.77, 7.53, 10.28], [11.33, 1.86, 4.8], [2.9, 8.57, 0.72], [12.54, 13.56, 12.31], [12.03, 11.47, 8.58], [2.93, 4.93, 6.84], [7.54, 1.17, 8.59], [7.2, 0.26, 0.07], [9.76, 11.52, 12.17], [10.3, 8.37, 7.15], [3.66, 3.52, 3.5], [13.12, 3.17, 0.04], [6.61, 9.93, 11.49], [7.28, 6.97, 0.94], [2.33, 6.96, 11.12], [8.4, 8.7, 3.66], [6.02, 7.71, 9.04], [2.54, 6.94, 3.81], [7.24, 4.56, 7.57], [0.01, 4.53, 9.37], [11.27, 1.06, 8.23], [8.13, 3.87, 13.08], [6.21, 13.03, 12.47], [2.67, 13.8, 11.74], [13.6, 6.33, 6.25], [0.99, 0.07, 8.75], [11.35, 2.14, 2.84], [6.12, 10.97, 1.28], [9.35, 1.22, 11.15], [6.99, 9.34, 9.41], [9.26, 4.93, 4.76], [11.21, 3.59, 13.23], [13.49, 7.9, 13.62], [12.03, 0.29, 1.89], [3.26, 8.33, 7.64], [8.95, 13.07, 6.28], [11.11, 6.04, 9.84], [4.75, 12.08, 9.69], [13.37, 8.54, 9.51], [3.11, 10.8, 9.85], [1.15, 0.44, 3.43], [0.84, 11.81, 0.64], [1.33, 10.86, 6.78], [3.8, 1.5, 6.6], [9.37, 2.03, 2.19], [1.99, 5.13, 0.79], [8.92, 9.81, 7.09], [2.2, 3.17, 11.9], [6.62, 3.72, 2.38], [5.55, 6.46, 4.85], [9.09, 12.39, 2.82], [3.04, 11.23, 3.33], [13.12, 5.7, 2.78]], "Sb": [[4.92, 3.57, 5.69], [0.6, 4.9, 12.63], [3.49, 13.65, 3.48], [5.82, 2.97, 13.4], [10.11, 13.74, 13.17], [11.43, 2.6, 10.96], [1.07, 7.19, 1.74], [7.74, 6.43, 6.04], [11.72, 7.54, 3.69], [8.81, 3.02, 6.34], [7.21, 6.5, 12.32], [8.94, 10.89, 4.79], [9.4, 13.4, 8.93], [0.63, 0.43, 0.94], [6.79, 13.03, 2.45], [1.37, 4.94, 4.69], [4.03, 4.45, 10.85], [12.2, 11.13, 12.69], [1.2, 12.26, 10.56], [4.88, 5.54, 2.61], [8.92, 8.92, 1.25], [12.93, 13.36, 7.23], [2.19, 2.81, 8.02], [3.91, 12.31, 13.35], [12.58, 4.3, 7.29], [6.6, 13.83, 6.63], [12.67, 9.52, 7.23], [8.8, 4.52, 1.57], [1.58, 8.92, 12.53], [5.1, 9.87, 3.25], [13.2, 11.4, 2.79], [1.17, 6.88, 8.86]]}}, "density": {"method": "The volume that VASP's r²SCAN+rVV10 gave after the learned potential's quench.", "known_error": "It was about 4% under the measured density in 32 chalcogenide glasses and films.", "g_per_cm3": 3.8}, "thermal_conductivity": {"method": "Calculated by the harmonic theory of Allen and Feldman, in r²SCAN+rVV10 without spin, by our plane-wave PAW DFT code. That relaxed the cell's atoms again at its volume, to 0.003 eV/Å, and found its force constants by perturbation theory, at 300 eV and Γ. They were interpolated to 4×4×4 wavevectors, with the long-ranged forces of the Born charges. A mode's diffusivity sums its couplings to the others by the heat flux, and we gave that sum's delta function a Gaussian's standard deviation of 0.51 meV, which is four spacings of the lower half of the modes. The modes have Bose–Einstein statistics, and the structure is frozen at every temperature. Anharmonicity, the long free paths of sound waves, any electrons' heat and a film's interfaces are left out.", "known_error": "It usually reads low, and it failed its check on changes. For about 35 chalcogenide glasses and films at room temperature, it gave a median of about 0.75 of the measured value, and 0.6 to 1.15 for eight in ten. Most bulk selenides read about 0.7, as did Ge₂Sb₂Te₅, the best-measured film, while one laboratory's films and two Te-rich glasses mostly read high. It followed the changes among bulk Ge–Ga–Se glasses, but among like tellurides it did worse than assuming none. Other temperatures are unchecked, and many such glasses soften or crystallise below 600 K.", "at_300_k_w_per_m_k": 0.2, "along_x_y_and_z_at_300_k_w_per_m_k": [0.221, 0.183, 0.196], "by_temperature_w_per_m_k": {"100 K": 0.16, "150 K": 0.181, "200 K": 0.191, "250 K": 0.197, "300 K": 0.2, "400 K": 0.203, "500 K": 0.205, "600 K": 0.206}}, "run_times": ["r²SCAN+rVV10 relaxation, perturbation theory with a field and Allen–Feldman sums in our DFT code (100 atoms): 563 s on 16 vCPUs (AMD EPYC)."]}